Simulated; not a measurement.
{"formula": "RbSH·H2O", "space_group": "Cmc2_1", "property": "spin–orbit splittings at the band edges", "method": {"name": "r²SCAN with spin–orbit coupling", "program": "dft", "known_error": "In our tests on 11 semiconductors with no atom heavier than tellurium, r²SCAN's split-off energies were typically 5% under the measured ones (in Carrier and Wei, arXiv:cond-mat/0403409), while its gaps are usually too narrow, and its spin splittings have had only one test against measurement (Sakano et al., arXiv:1205.3005)."}, "notes": ["The bands, and so the gap, were made self-consistent with spin–orbit coupling, with no atom moved.", "The remaining notes are on the crystal's structure and ground state.", "The gap in r²SCAN+rVV10 is typically 20 to 30% too narrow, by our tests."], "caution": "The crystal's structure or ground state is in some doubt; see the notes after the results.", "structure": {"cell": {"a": 4.852, "b": 11.721, "c": 6.735}, "sites": [["Rb", "4a", 0, 0.1498, 0], ["O", "4a", 0, 0.1925, 0.4404], ["H", "4a", 0, 0.4294, 0.2984], ["H", "8b", 0.158, 0.1471, 0.4893], ["S", "4a", 0, 0.45, 0.1021]], "relaxed_in": "r²SCAN+rVV10", "starting_structure": "a calculated one, made by putting other elements into a structure from the Materials Project or the Crystallography Open Database and relaxing it with the learned potential PET-OMat"}, "values": {"r²SCAN_gap_without_the_coupling_eV": 4.26, "r²SCAN_gap_with_the_coupling_eV": 4.26, "valence_top_at": "Γ", "conduction_bottom_at": "Γ", "valence_spin_splitting_meV": 0, "valence_spin_splitting_coefficient_α_eV_Å": "under 0.05", "conduction_spin_splitting_meV": 0, "conduction_spin_splitting_coefficient_α_eV_Å": "under 0.05"}, "ground_state": {"method": "r²SCAN+rVV10", "program": "dft", "energy_above_hull_meV_per_atom": 14, "magnetic_order": "none"}, "notes_on_the_results": {"notes": ["Without the coupling, neither edge is a threefold level that lies clear of the other bands, so no split-off energy is given.", "Spins at the valence edge: the band's two branches lie within 1 meV of each other. Near Γ they have no splitting that is linear in k, or one with a coefficient under 0.05 eV Å.", "Spins at the conduction edge: the band's two branches lie within 1 meV of each other. Near Γ they have no splitting that is linear in k, or one with a coefficient under 0.05 eV Å.", "The remaining notes are on the crystal's structure and ground state.", "The crystal's relaxation moved far from the starting structure."]}, "run_times": {"this_property": ["r²SCAN single point, 2 runs (12 atoms): 11 s (48 k-points) and 19 s (240 k-points) on 4 vCPUs (Intel Xeon).", "r²SCAN single point with band energies, 2 runs (12 atoms, 48 k-points): 11 s (bands at 4 k-points) and 20 s (bands at 76 k-points) on 4 vCPUs (Intel Xeon).", "r²SCAN+SOC single point with band energies (12 atoms, 48 k-points, with a search for the band edges over many further k-points): 22 s on 16 vCPUs (Intel Xeon).", "Together these used 9.9 vCPU-minutes."]}}